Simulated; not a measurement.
{"formula": "Al2SnSe4", "space_group": "Cccm", "property": "band gap", "method": {"name": "HSE06, without phonons or spin–orbit coupling, but for the values that name the coupling", "program": "dft", "known_error": "In our tests on 150 semiconductors to which it gave 1 to 4 eV, HSE06 missed the measured gap by 0.3 eV on average, and was up to about 1 eV too narrow in ionic ones."}, "notes": ["The change that spin–orbit coupling makes to the gap is from HSE06 made self-consistent with it.", "In our tests on 16 gaps under 4 eV, HSE06 with the coupling was 0.2 eV narrower than measured on average, and it can be 1 eV narrower in an ionic crystal.", "Coordinates of k are in the reciprocal axes of the conventional cell."], "structure": {"cell": {"a": 6.206, "b": 10.687, "c": 10.718}, "sites": [["Al", "8l", 0.0015, 0.2608, 0], ["Sn", "4a", 0, 0, 0.25], ["Se", "8k", 0.25, 0.25, 0.1713], ["Se", "8l", 0.2336, 0.9203, 0]], "relaxed_in": "r²SCAN+rVV10", "starting_structure": "a calculated one from the Alexandria database"}, "values": {"band_gap_eV": 2.34, "gap_type": "direct", "valence_top_at": "zone-boundary point k = (0, 1, 0)", "conduction_bottom_at": "zone-boundary point k = (0, 1, 0)", "least_direct_gap_eV": 2.34, "band_gap_with_spin_orbit_eV": 2.25, "least_direct_gap_with_spin_orbit_eV": 2.25}, "ground_state": {"method": "r²SCAN+rVV10", "program": "dft", "energy_above_hull_meV_per_atom": 27, "band_gap_eV": 2.0, "band_gap_with_spin_orbit_eV": 1.92, "magnetic_order": "none"}, "run_times": {"this_property": ["HSE06 single point with band energies (14 atoms, 32 k-points, bands at 1 k-point): 29 s on 16 vCPUs (AMD EPYC).", "HSE06 single point (14 atoms, 16 k-points): 12 s on 16 vCPUs (AMD EPYC).", "HSE06+SOC single point (14 atoms, 16 k-points): 75 s on 16 vCPUs (AMD EPYC).", "Together these used 31 vCPU-minutes."]}}